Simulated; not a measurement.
{"formula": "Ca2TaWN5", "space_group": "Cmc2_1", "property": "Raman spectrum", "method": {"name": "harmonic modes at Γ, from force constants, Born charges and Raman tensors by perturbation theory in r²SCAN, with Placzek's formula for a powder's areas at 532 nm and 300 K, off resonance", "program": "The DFT code, with our own scripts for the modes, their symmetries and their areas", "known_error": "In our tests on 40 insulators, half of 110 measured Raman lines were met within 1.4%, and nine in ten within 7%; the line of largest area was the one that is measured strongest in 8 of 10 crystals (whose spectra we took from memory), and no efficiency was set against a measured one."}, "notes": ["Strongest means of largest area. Widths aren't calculated, and a narrow line may stand taller.", "Only a few kinds of bond are examined in naming a mode's motion, so it may also stretch others.", "Polar modes are given at their transverse frequencies, with only the Raman area that is scattered within about 15 cm⁻¹ of those. Their longitudinal and oblique waves scatter at other frequencies, and are left out of the lines, the total and the shares.", "Stability away from Γ wasn't calculated.", "The values leave out spin–orbit coupling.", "The remaining notes are on the crystal's structure and ground state.", "The gap in r²SCAN is typically 20 to 30% too narrow, by our tests."], "caution": "Some of these results are doubtful; see the notes after them.", "structure": {"cell": {"a": 3.286, "b": 13.36, "c": 10.987}, "sites": [["Ca", "4a", 0, 0.0917, 0], ["Ca", "4a", 0, 0.1481, 0.3468], ["Ta", "4a", 0, 0.2284, 0.6222], ["W", "4a", 0, 0.4517, 0.2266], ["N", "4a", 0, 0.0478, 0.6367], ["N", "4a", 0, 0.2754, 0.0108], ["N", "4a", 0, 0.3138, 0.2584], ["N", "4a", 0, 0.3655, 0.6622], ["N", "4a", 0, 0.4941, 0.8765]], "relaxed_in": "r²SCAN", "starting_structure": "a calculated one from the Alexandria database"}, "values": {"lines_allowed_by_symmetry": 51, "strongest_line_cm-1": 79, "strongest_line_percent_of_area": 18, "strongest_line_efficiency_1e-9_per_cm_per_sr": 2600, "total_efficiency_1e-9_per_cm_per_sr": 14000, "lines": [{"frequency_cm-1": 51, "symmetry": "A2", "area_percent_of_strongest": 6, "kinetic_energy_and_motion": "Ta 69%, W 16%"}, {"frequency_cm-1": 66, "symmetry": "A1", "area_percent_of_strongest": 30, "kinetic_energy_and_motion": "W 56%, Ta 25%"}, {"frequency_cm-1": 79, "symmetry": "A1", "area_percent_of_strongest": 100, "kinetic_energy_and_motion": "Ta 51%, W 25%, Ca 16%"}, {"frequency_cm-1": 80, "symmetry": "B1", "area_percent_of_strongest": 13, "kinetic_energy_and_motion": "Ta 58%, W 27%"}, {"frequency_cm-1": 86, "symmetry": "A2", "area_percent_of_strongest": 45, "kinetic_energy_and_motion": "W 56%, Ta 23%"}, {"frequency_cm-1": 104, "symmetry": "B2", "area_percent_of_strongest": "<1", "kinetic_energy_and_motion": "Ta 46%, W 39%"}, {"frequency_cm-1": 121, "symmetry": "B2", "area_percent_of_strongest": "<1", "kinetic_energy_and_motion": "W 51%, Ta 39%"}, {"frequency_cm-1": 131, "symmetry": "A2", "area_percent_of_strongest": 35, "kinetic_energy_and_motion": "Ca 78%, N 18%"}, {"frequency_cm-1": 142, "symmetry": "A1", "area_percent_of_strongest": 5, "kinetic_energy_and_motion": "Ca 35%, W 28%, Ta 27%"}, {"frequency_cm-1": 146, "symmetry": "B1", "area_percent_of_strongest": "<1", "kinetic_energy_and_motion": "Ca 86%"}, {"frequency_cm-1": 152, "symmetry": "B2", "area_percent_of_strongest": 1, "kinetic_energy_and_motion": "W 35%, Ta 32%, Ca 27%"}, {"frequency_cm-1": 157, "symmetry": "A2", "area_percent_of_strongest": 18, "kinetic_energy_and_motion": "Ca 82%"}, {"frequency_cm-1": 170, "symmetry": "B1", "area_percent_of_strongest": "<1", "kinetic_energy_and_motion": "Ca 84%"}, {"frequency_cm-1": 183, "symmetry": "B2", "area_percent_of_strongest": 1, "kinetic_energy_and_motion": "Ca 74%"}, {"frequency_cm-1": 205, "symmetry": "A1", "area_percent_of_strongest": 9, "kinetic_energy_and_motion": "Ca 65%, W 16%"}, {"frequency_cm-1": 226, "symmetry": "A1", "area_percent_of_strongest": 3, "kinetic_energy_and_motion": "Ca 77%"}, {"frequency_cm-1": 226, "symmetry": "B1", "area_percent_of_strongest": "<1", "kinetic_energy_and_motion": "N 85%"}, {"frequency_cm-1": 235, "symmetry": "B2", "area_percent_of_strongest": "<1", "kinetic_energy_and_motion": "Ca 91%"}, {"frequency_cm-1": 238, "symmetry": "B2", "area_percent_of_strongest": "<1", "kinetic_energy_and_motion": "Ca 87%"}, {"frequency_cm-1": 243, "symmetry": "A1", "area_percent_of_strongest": 2, "kinetic_energy_and_motion": "Ca 77%"}, {"frequency_cm-1": 251, "symmetry": "A2", "area_percent_of_strongest": 58, "kinetic_energy_and_motion": "N 72%, Ca 22%"}, {"frequency_cm-1": 270, "symmetry": "A1", "area_percent_of_strongest": 5, "kinetic_energy_and_motion": "N 55%, Ca 41%"}, {"frequency_cm-1": 306, "symmetry": "B2", "area_percent_of_strongest": 2, "kinetic_energy_and_motion": "Ca 78%"}, {"frequency_cm-1": 308, "symmetry": "A1", "area_percent_of_strongest": 6, "kinetic_energy_and_motion": "Ca 50%, N 44%"}, {"frequency_cm-1": 324, "symmetry": "A2", "area_percent_of_strongest": 5, "kinetic_energy_and_motion": "N 91%"}, {"frequency_cm-1": 328, "symmetry": "B1", "area_percent_of_strongest": "<1", "kinetic_energy_and_motion": "N 89%"}, {"frequency_cm-1": 329, "symmetry": "B2", "area_percent_of_strongest": "<1", "kinetic_energy_and_motion": "N 96%"}, {"frequency_cm-1": 350, "symmetry": "A1", "area_percent_of_strongest": 7, "kinetic_energy_and_motion": "N 87%"}, {"frequency_cm-1": 362, "symmetry": "B2", "area_percent_of_strongest": 11, "kinetic_energy_and_motion": "N 81%"}, {"frequency_cm-1": 380, "symmetry": "A1", "area_percent_of_strongest": 48, "kinetic_energy_and_motion": "N 91%"}, {"frequency_cm-1": 389, "symmetry": "A2", "area_percent_of_strongest": "<1", "kinetic_energy_and_motion": "N 98%"}, {"frequency_cm-1": 389, "symmetry": "B1", "area_percent_of_strongest": 10, "kinetic_energy_and_motion": "N 98%"}, {"frequency_cm-1": 396, "symmetry": "B2", "area_percent_of_strongest": 5, "kinetic_energy_and_motion": "N 94%"}, {"frequency_cm-1": 419, "symmetry": "A1", "area_percent_of_strongest": 1, "kinetic_energy_and_motion": "N 89%"}, {"frequency_cm-1": 440, "symmetry": "A2", "area_percent_of_strongest": "<1", "kinetic_energy_and_motion": "N 98%; stretches Ta–N"}, {"frequency_cm-1": 444, "symmetry": "B1", "area_percent_of_strongest": 2, "kinetic_energy_and_motion": "N 99%; stretches Ta–N"}, {"frequency_cm-1": 459, "symmetry": "B2", "area_percent_of_strongest": "<1", "kinetic_energy_and_motion": "N 97%"}, {"frequency_cm-1": 486, "symmetry": "B2", "area_percent_of_strongest": 2, "kinetic_energy_and_motion": "N 93%"}, {"frequency_cm-1": 510, "symmetry": "A1", "area_percent_of_strongest": 6, "kinetic_energy_and_motion": "N 98%"}, {"frequency_cm-1": 593, "symmetry": "A1", "area_percent_of_strongest": 3, "kinetic_energy_and_motion": "N 96%; stretches Ta–N"}, {"frequency_cm-1": 604, "symmetry": "B2", "area_percent_of_strongest": "<1", "kinetic_energy_and_motion": "N 96%"}, {"frequency_cm-1": 629, "symmetry": "A1", "area_percent_of_strongest": "<1", "kinetic_energy_and_motion": "N 93%"}, {"frequency_cm-1": 655, "symmetry": "B2", "area_percent_of_strongest": "<1", "kinetic_energy_and_motion": "N 93%"}, {"frequency_cm-1": 739, "symmetry": "A1", "area_percent_of_strongest": 65, "kinetic_energy_and_motion": "N 96%"}, {"frequency_cm-1": 744, "symmetry": "A2", "area_percent_of_strongest": "<1", "kinetic_energy_and_motion": "N 94%; stretches W–N"}, {"frequency_cm-1": 744, "symmetry": "B1", "area_percent_of_strongest": 4, "kinetic_energy_and_motion": "N 94%; stretches W–N"}, {"frequency_cm-1": 749, "symmetry": "B2", "area_percent_of_strongest": 3, "kinetic_energy_and_motion": "N 96%"}, {"frequency_cm-1": 820, "symmetry": "B2", "area_percent_of_strongest": 1, "kinetic_energy_and_motion": "N 95%; stretches W–N and Ta–N"}, {"frequency_cm-1": 822, "symmetry": "A1", "area_percent_of_strongest": 4, "kinetic_energy_and_motion": "N 94%; stretches W–N and Ta–N"}, {"frequency_cm-1": 910, "symmetry": "A1", "area_percent_of_strongest": 36, "kinetic_energy_and_motion": "N 96%; stretches W–N"}, {"frequency_cm-1": 937, "symmetry": "B2", "area_percent_of_strongest": 2, "kinetic_energy_and_motion": "N 95%; stretches W–N"}], "optical_modes_by_where_symmetry_allows_them": {"Raman": "9A2", "Raman and infrared": "17A1 + 8B1 + 17B2"}, "mean_electronic_permittivity": 6.96}, "ground_state": {"method": "r²SCAN", "program": "dft", "energy_above_hull_meV_per_atom": 62, "magnetic_order": "none"}, "notes_on_the_results": {"notes": ["The line at 739 cm⁻¹ is 65% as strong as the strongest, so the calculation's error could make them change places.", "In the vibration at 79 cm⁻¹, with the largest move of an atom taken as 0.1 Å, the first-order changes of length include 0.00 to +0.03 Å for W–N (1.80 to 1.92 Å long, and changing most at 1.88), 0.00 to +0.02 Å for Ta–N (1.88 to 2.05 Å long, and changing most at 2.05) and −0.04 to +0.08 Å for Ca–N (2.39 to 2.64 Å long, and changing most at 2.62).", "For the three strongest lines, the sites with at least 15% of the kinetic energy are: Ta (51%) and W (25%) in the A1 line at 79 cm⁻¹; N4 (41%) and N3 (40%) in the A1 line at 739 cm⁻¹; N3 (39%), Ca1 (22%) and N5 (21%) in the A2 line at 251 cm⁻¹. An element's sites are numbered in the structure's order.", "With a least direct gap of only 2.04 eV in r²SCAN, the Raman strengths are rough, and in our test a gap of 1.2 eV gave ZnO the wrong strongest line. They grow fast as a gap narrows, so any error in the gap shows in them, and a laser of 2.33 eV that is near the real gap, or above it, gives other strengths, by resonance."]}, "run_times": {"this_property": ["r²SCAN DFPT Γ-point phonons, permittivity and Born charges with their ground state (18 atoms, 80 k-points, further k-points of its own for the field's response): 88 s on 16 vCPUs (Intel Xeon).", "r²SCAN DFPT Raman tensors and χ⁽²⁾ with their ground state (18 atoms, 147 k-points, 243-point k-mesh for the density and further k-points of its own for the field's response): 2.3 min on 16 vCPUs (AMD EPYC).", "Together these used 61 vCPU-minutes."]}}